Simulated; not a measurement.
{"formula": "BaSr2InO", "space_group": "P4/mmm", "property": "plasma frequency and Fermi velocity", "method": {"name": "r²SCAN+rVV10", "program": "Our DFT code and BoltzTraP2 26.3.1", "known_error": "In our tests on 28 metals, its plasma frequencies missed the measured ones by 13% in the median and were mostly too high, most of all in the magnets Fe and FeSn, at 1.7 and 2.6 times the measured."}, "notes": ["BoltzTraP2 interpolated the bands from 5594 irreducible k-points. The sums over the Fermi surface are at 300 K, without spin–orbit coupling, averaged over magnetic domains. The plasma frequency is Drude's, unscreened. All electrons are taken to have one mean free path λ, which isn't calculated. Correlations that make electrons heavier are left out.", "These are the figures of the magnetic order that is given, and can change much with that order."], "caution": "The crystal's structure or ground state is in some doubt; see the notes after the results.", "values": {"plasma_frequency_eV": 2.0, "rms_fermi_velocity_1e5_m_per_s": 2.89, "resistivity_times_mean_free_path_1e-16_ohm_m2": 40.4, "lowest_plasma_frequency_eV": 1.92, "highest_plasma_frequency_eV": 2.04, "resistivity_times_mean_free_path_along_best_axis_1e-16_ohm_m2": 36.7, "resistivity_times_mean_free_path_along_worst_axis_1e-16_ohm_m2": 50.6}, "structure": {"cell": {"a": 5.172, "c": 5.506}, "sites": [["Ba", "1a", 0, 0, 0], ["Sr", "2e", 0, 0.5, 0.5], ["In", "1c", 0.5, 0.5, 0], ["O", "1b", 0, 0, 0.5]], "relaxed_in": "r²SCAN+rVV10", "starting_structure": "a calculated one from the Alexandria database"}, "ground_state": {"method": "r²SCAN+rVV10", "program": "our DFT code", "energy_above_hull_meV_per_atom": 29, "magnetic_order": "antiferromagnetic"}, "repeats": [{"of": "a sum over the Fermi surface", "report": ["Fermi surface at 300 K, on the structure that our DFT code relaxed, by BoltzTraP2 on VASP's bands in r²SCAN+rVV10 without spin–orbit coupling, averaged over magnetic domains.", "The plasma frequency is 1.80 eV in the ab plane and 1.77 along c, with a root mean square of 1.79. The root-mean-square velocity is 2.71 × 10⁵ m/s. On its own k-mesh and at 300 K, this sum has 0.49 states per eV and atom at the Fermi level.", "With one mean free path for all electrons, the resistivity times that path is 44.5 × 10⁻¹⁶ Ω m² in the ab plane and 56.0 along c, with a harmonic mean of 47.7.", "Each run chooses its own uniform k-mesh, which here has 7,452 points, so part of any difference from another run may be the mesh's."], "run_times": {"this_calculation": ["BoltzTraP2, band interpolation and Boltzmann transport, 5 runs (20 atoms): from 3 s (16 bands, 44 irreducible k-points) to 15 s (14 bands, 1,956 irreducible k-points) on 4 vCPUs, summing to 30 s."]}}], "notes_on_the_results": {"notes": ["The plasma frequency is 2.04 eV in the ab plane and 1.92 along c, with a root mean square of 2.00. On their own k-mesh, these sums have 0.54 states per eV and atom at the Fermi level.", "The resistivity times λ is 36.7 × 10⁻¹⁶ Ω m² in the ab plane and 50.6 along c, with a harmonic mean of 40.4.", "The remaining notes are on the crystal's structure and ground state.", "DFT often gives a metal weak moments that the real one lacks, so this one's may not be real.", "In its magnetic order, a distortion strains the crystal by up to 0.8%, which is averaged out in the structure that is given."]}, "run_times": {"this_property": ["Our DFT code, r²SCAN+rVV10 single point with band energies, 21 runs (20 atoms, 216 k-points, spin-polarised): from 78 s (bands at 44 k-points) to 4.2 min (bands at 699 k-points) on 16 vCPUs (AMD EPYC), summing to 55 min.", "BoltzTraP2, band interpolation and Boltzmann transport, 5 runs (20 atoms): from 2 s (16 bands, 44 irreducible k-points) to 16 s (16 bands, 1,956 irreducible k-points) on 4 vCPUs (Intel Xeon), summing to 28 s.", "BoltzTraP2, band interpolation and Boltzmann transport (20 atoms, 16 bands, 5,594 irreducible k-points): 99 s on 32 vCPUs (AMD EPYC).", "Together these used 15 vCPU-hours."]}}